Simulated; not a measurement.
{"material": "VIr₃ on 6H-SiC(0001)", "family": "contacts to silicon carbide", "design": {"semiconductor": "6H-SiC", "face": "(0001)", "contact": "VIr3"}, "name": "VIr₃ on 6H-SiC(0001)", "semiconductor": "6H-SiC", "semiconductor_face": "(0001)", "contact": "VIr3", "contact_structure": "relaxed from COD 1538096", "contact_space_group": "Pm-3m", "spin": "none, so any magnetic order is left out", "terminating_element": null, "segregated_element": null, "method": "Periodic cells of alternating semiconductor and contact, each with two interfaces and its own orientation of the contact, which takes the strain. The learned potential PET-MAD chose each cell's endings and arrangement. Our DFT code then relaxed all but the semiconductor's middle in r²SCAN (PAW, 480 eV). A barrier joins r²SCAN's Fermi level to the bulk's HSE06 band edges through the electrostatic potential in that middle, with spin–orbit coupling in the valence edge. It is the named face's, and the interface energy is the mean of that face's and the opposite one's. The interface energy is against the bulk semiconductor and the strained contact, whose strain energy is the learned potential's, at the chemical potentials given, which are in the middle of any range that is left free, and against the pure element for any added atoms. That with no reservoir has each cell at the potentials that favour it least, of those that the two crystals allow. A relaxation has settled once its forces are under 0.12 eV/Å and the next step promises under 0.03 eV, or once they are under 0.35 eV/Å and two steps have gained under 0.03 eV.", "check_against_measurements": {"summary": "This method failed its comparison with measurements on such contacts. Against 8 published barriers of cleanly laid or reacted contacts on bare 6H-SiC, it was 0.39 eV off (root mean square), and 0.18 eV too high on average. Seven more, on oxygen-covered 3C-SiC, were 0.71 eV too low. Over all 15, the difference between two contacts was 0.51 eV off, which is worse than the 0.41 eV of predicting none, and had the right sign in only 12 of 23 pairs that differ by 0.2 eV or more. Most compounds, and interface energies, are unchecked. The calculated gaps are 0.11 to 0.14 eV under the measured ones in Hara's thesis (Kyoto University). So these values are this method's, and aren't known to be a real contact's.", "properties": {}}, "notes": ["with one cell, the barrier is that of the arrangement found, and another search could give a different one", "on this polar face the barrier is rough, as the potential's slope in the semiconductor's middle is followed in a straight line to the face", "every interface is clean and at 0 K; the search lets the outer 3 to 4 Å of each crystal mix, which for a reactive metal can take up most or all of the contact, as that may be only 11 Å thick", "the search is short and can miss the lowest arrangement, and the barriers have no image lowering or band bending", "the k-mesh is shifted to leave out the zone's centre, so states at a band's very edge aren't sampled; a negative barrier means that the Fermi level lies in the band, and its size is rough", "VASP supplied the band edges' small steps from the k-mesh to the true extrema, and the spin–orbit shift", "the search could add or remove outer atoms, so the element that meets the contact needn't be the one that usually ends this face"], "electron_barrier_eV": 1.7, "hole_barrier_eV": 1.21, "hse06_band_gap_eV": 2.91, "interface_energy_J_per_m2": 1.06, "interface_energy_with_no_reservoir_J_per_m2": 2.22, "values_are": "means over the cells", "cells_without_a_result": 0, "barrier_standard_error_eV": 0.27, "barrier_standard_error_is": "from the 0.27 eV by which such a contact's cells usually scatter", "chemical_potentials_against_the_elements_eV": {"Si": -0.36, "C": -0.36, "V": -1.07, "Ir": -0.36}, "cells": [{"contact_face": "(111)", "contact_strains_percent": [-1.1, -1.1], "area_angstrom2": 24.6, "formula": "C24Ir17Si29V4", "electron_barrier_eV": 1.7, "hole_barrier_eV": 1.21, "interface_energy_J_per_m2": 1.06, "rough_electron_barrier_at_the_opposite_face_eV": 1.07, "k_mesh": [6, 6, 1], "largest_force_eV_per_angstrom": 0.096, "relaxation_settled": true, "thickest_mixed_layer_angstrom": 0.3, "contact_atoms": 21, "contact_atoms_over_3.6_angstrom_from_the_semiconductors": 12, "structure_from_the_learned_potential": {"lattice_angstrom": [[0.0, 5.329, 0.0], [-4.615, -2.664, 0.0], [-0.168, 0.3, 35.195]], "species": ["V", "Ir", "Ir", "Ir", "Ir", "Ir", "Ir", "Si", "Si", "Si", "C", "C", "C", "Si", "Si", "Si", "C", "C", "C", "Si", "Si", "Si", "C", "C", "C", "Si", "Si", "Si", "C", "C", "C", "Si", "Si", "Si", "C", "C", "C", "Si", "Si", "Si", "C", "C", "C", "Si", "Si", "Si", "C", "C", "C", "Si", "Si", "Si", "C", "C", "C", "Si", "Si", "Si", "Si", "Ir", "Ir", "Si", "Ir", "Ir", "Ir", "V", "V", "Ir", "Ir", "Ir", "V", "Ir", "Ir", "Ir"], "cartesian_positions_angstrom": [[-4.618, 2.661, -13.504], [-2.465, 1.398, -13.49], [-4.614, -0.162, -13.501], [-2.181, -1.242, -13.51], [-3.504, -1.565, -11.253], [-4.213, 1.151, -11.248], [-1.506, 0.409, -11.248], [-2.757, 1.948, -9.733], [-1.546, 4.074, -9.735], [-0.311, 1.963, -9.736], [-3.054, 1.788, -7.868], [-0.023, 1.792, -7.869], [-1.541, 4.415, -7.869], [-4.616, -2.664, -7.274], [-3.078, -0.0, -7.268], [-1.54, 2.665, -7.176], [-3.078, -0.0, -5.363], [-0.001, -0.001, -5.366], [-1.539, 2.664, -5.313], [0.004, 1.772, -4.717], [-1.539, 4.447, -4.717], [-3.083, 1.774, -4.717], [0.0, 1.776, -2.831], [-1.538, 4.441, -2.831], [-3.077, 1.776, -2.831], [-1.538, 0.888, -2.204], [-3.077, -1.776, -2.204], [0.0, 3.553, -2.204], [-1.538, 0.888, -0.317], [-3.077, -1.776, -0.317], [0.0, 3.553, -0.317], [-3.077, 0.0, 0.314], [0.0, 0.0, 0.314], [-1.538, 2.664, 0.314], [-3.077, 0.0, 2.206], [0.0, 0.0, 2.206], [-1.538, 2.664, 2.206], [-1.538, 0.888, 2.831], [-3.077, -1.776, 2.831], [0.0, 3.553, 2.831], [-1.537, 0.89, 4.718], [-3.077, -1.777, 4.718], [-0.002, 3.556, 4.718], [0.003, 1.78, 5.35], [-1.543, 4.444, 5.351], [-3.076, 1.773, 5.349], [-4.608, -0.883, 7.234], [-3.076, 1.769, 7.232], [-1.545, -0.885, 7.237], [-4.615, 2.666, 7.851], [-1.538, 2.664, 7.858], [-3.077, -0.0, 7.903], [-4.614, 2.667, 9.717], [-1.537, 2.665, 9.73], [-3.081, -0.001, 9.838], [-3.081, 1.817, 10.379], [-1.496, 4.43, 10.435], [-0.04, 1.749, 10.437], [-3.122, 2.714, 12.743], [-1.156, 4.215, 12.778], [-0.477, 1.551, 12.805], [-3.127, 0.129, 13.119], [-2.506, 1.614, 14.903], [-0.22, 2.959, 15.116], [-2.492, -1.089, 15.182], [-0.203, 0.249, 15.15], [-1.687, 2.938, 17.293], [-4.04, -1.023, 17.318], [-1.708, 0.292, 17.26], [-3.984, 1.644, 17.26], [-3.264, 0.29, 19.634], [-0.904, 4.257, 19.461], [-3.248, 3.01, 19.496], [-1.009, 1.599, 19.497]]}, "structure_relaxed_in_r2scan": {"lattice_angstrom": [[0.0, 5.329, 0.0], [-4.615, -2.664, 0.0], [-0.162, 0.297, 35.205]], "species": ["V", "Ir", "Ir", "Ir", "Ir", "Ir", "Ir", "Si", "Si", "Si", "C", "C", "C", "Si", "Si", "Si", "C", "C", "C", "Si", "Si", "Si", "C", "C", "C", "Si", "Si", "Si", "C", "C", "C", "Si", "Si", "Si", "C", "C", "C", "Si", "Si", "Si", "C", "C", "C", "Si", "Si", "Si", "C", "C", "C", "Si", "Si", "Si", "C", "C", "C", "Si", "Si", "Si", "Si", "Ir", "Ir", "Si", "Ir", "Ir", "Ir", "V", "V", "Ir", "Ir", "Ir", "V", "Ir", "Ir", "Ir"], "cartesian_positions_angstrom": [[-4.617, 2.669, -13.427], [-2.446, 1.392, -13.527], [-4.613, -0.135, -13.537], [-2.202, -1.247, -13.546], [-3.514, -1.548, -11.257], [-4.193, 1.149, -11.253], [-1.519, 0.388, -11.259], [-2.769, 1.976, -9.725], [-1.518, 4.072, -9.726], [-0.326, 1.934, -9.726], [-3.055, 1.791, -7.865], [-0.025, 1.785, -7.866], [-1.536, 4.414, -7.866], [-4.615, -2.666, -7.264], [-3.078, -0.001, -7.275], [-1.538, 2.664, -7.168], [-3.076, -0.002, -5.366], [0.001, -0.002, -5.36], [-1.538, 2.663, -5.307], [0.006, 1.772, -4.715], [-1.539, 4.446, -4.715], [-3.082, 1.77, -4.715], [0.0, 1.776, -2.831], [-1.538, 4.441, -2.831], [-3.077, 1.776, -2.831], [-1.538, 0.888, -2.204], [-3.077, -1.776, -2.204], [0.0, 3.553, -2.204], [-1.538, 0.888, -0.317], [-3.077, -1.776, -0.317], [0.0, 3.553, -0.317], [-3.077, 0.0, 0.314], [0.0, 0.0, 0.314], [-1.538, 2.664, 0.314], [-3.077, 0.0, 2.206], [0.0, 0.0, 2.206], [-1.538, 2.664, 2.206], [-1.538, 0.888, 2.831], [-3.077, -1.776, 2.831], [0.0, 3.553, 2.831], [-1.535, 0.887, 4.716], [-3.076, -1.78, 4.716], [-0.0, 3.551, 4.716], [0.004, 1.776, 5.348], [-1.541, 4.44, 5.347], [-3.076, 1.77, 5.346], [-4.608, -0.894, 7.234], [-3.077, 1.762, 7.232], [-1.542, -0.892, 7.235], [-4.613, 2.657, 7.853], [-1.537, 2.655, 7.852], [-3.078, -0.009, 7.894], [-4.616, 2.654, 9.731], [-1.543, 2.653, 9.731], [-3.085, -0.021, 9.836], [-3.082, 1.79, 10.36], [-1.504, 4.412, 10.434], [-0.047, 1.74, 10.441], [-3.108, 2.767, 12.785], [-1.138, 4.231, 12.781], [-0.453, 1.586, 12.815], [-3.094, 0.182, 13.049], [-2.514, 1.608, 14.877], [-0.233, 2.977, 15.123], [-2.509, -1.077, 15.153], [-0.203, 0.241, 15.157], [-1.681, 2.966, 17.299], [-4.025, -1.038, 17.306], [-1.698, 0.291, 17.253], [-3.988, 1.634, 17.26], [-3.256, 0.295, 19.642], [-0.915, 4.267, 19.446], [-3.25, 2.994, 19.488], [-0.986, 1.603, 19.482]]}}], "notes_on_the_results": {"notes": ["the search could add or remove atoms at the chemical potentials given, as if from a reservoir, and the interface energy includes what that gained; had the two crystals been their only source, with pure elements left over, the same cells would give 2.22 J/m², or less if those elements reacted in turn"]}, "run_times": ["structure search with the learned potential PET-MAD, 2 runs (74 to 136 atoms): 563 to 712 s each on 16 vCPUs (AMD EPYC).", "r²SCAN relaxation in our DFT code (74 atoms): 107 s on 16 vCPUs (Intel Xeon).", "r²SCAN single point in our DFT code (74 atoms): 208 s on 16 vCPUs (AMD EPYC)."]}